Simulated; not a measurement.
{"formula": "PdPt2Bi4", "space_group": "C2/m", "property": "plasma frequency and Fermi velocity", "method": {"name": "r²SCAN+rVV10", "program": "The DFT code and BoltzTraP2 26.3.1", "known_error": "In our tests on 28 metals, its plasma frequencies missed the measured ones by 13% in the median and were mostly too high, most of all in the magnets Fe and FeSn, at 1.7 and 2.6 times the measured."}, "notes": ["BoltzTraP2 interpolated the bands from 908 irreducible k-points. The sums over the Fermi surface are at 300 K, without spin–orbit coupling. The plasma frequency is Drude's, unscreened. All electrons are taken to have one mean free path λ, which isn't calculated. Correlations that make electrons heavier are left out."], "structure": {"cell": {"a": 13.273, "b": 4.215, "c": 7.175, "beta": 121.36}, "sites": [["Pd", "2a", 0, 0, 0], ["Pt", "4i", 0.2537, 0, 0.2663], ["Bi", "4i", 0.1206, 0, 0.4659], ["Bi", "4i", 0.3692, 0, 0.0349]], "relaxed_in": "r²SCAN+rVV10", "starting_structure": "a calculated one from the Alexandria database"}, "values": {"plasma_frequency_eV": 5.18, "rms_fermi_velocity_1e5_m_per_s": 7.28, "resistivity_times_mean_free_path_1e-16_ohm_m2": 14.1, "lowest_plasma_frequency_eV": 4.15, "highest_plasma_frequency_eV": 5.88, "resistivity_times_mean_free_path_along_best_axis_1e-16_ohm_m2": 11.1, "resistivity_times_mean_free_path_along_worst_axis_1e-16_ohm_m2": 20.1}, "ground_state": {"method": "r²SCAN+rVV10", "program": "dft", "energy_above_hull_meV_per_atom": 16, "magnetic_order": "none"}, "notes_on_the_results": {"notes": ["The plasma frequency is 5.88 eV along b, 5.37 at 3° from c and 4.15 at 3° from the normal to the bc plane, with a root mean square of 5.18. On their own k-mesh, these sums have 0.48 states per eV and atom at the Fermi level.", "The resistivity times λ is 11.1 × 10⁻¹⁶ Ω m² along b, 13.9 at 7° from c and 20.1 at 7° from the normal to the bc plane, with a harmonic mean of 14.1."]}, "run_times": {"this_property": ["r²SCAN+rVV10 single point with band energies, 5 runs (7 atoms, 288 k-points): from 10 s (bands at 125 k-points) to 31 s (bands at 908 k-points) on 16 vCPUs (AMD EPYC), summing to 94 s.", "BoltzTraP2, band interpolation and Boltzmann transport, 3 runs (7 atoms): from 9 s (5 bands, 352 irreducible k-points) to 15 s (6 bands, 908 irreducible k-points) on 4 vCPUs (AMD EPYC), summing to 36 s.", "Together these used 27 vCPU-minutes."]}}